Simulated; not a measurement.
{"formula": "FePdPt4", "space_group": "P4/mmm", "property": "band gap", "method": {"name": "HSE06, without phonons or spin–orbit coupling", "program": "dft", "known_error": "In our tests HSE06 closed several narrow gaps, of up to 0.3 eV, and an optical one of 0.75 eV. A zero can also be false where the real crystal has a lower symmetry."}, "notes": ["The remaining notes are on the crystal's structure and ground state.", "r²SCAN puts the magnetic metals Cr, Fe and Co too low in energy beside many of their compounds, so one that has been made can seem unstable, most of all where that element is among its competing phases.", "r²SCAN can give a metal moments that are too large, or that the real one lacks, and can choose the wrong order."], "caution": "The crystal's structure or ground state is in some doubt; see the notes after the results.", "values": {"band_gap_eV": 0.0}, "structure": {"cell": {"a": 2.742, "c": 11.79}, "sites": [["Fe", "1a", 0, 0, 0], ["Pd", "1d", 0.5, 0.5, 0.5], ["Pt", "2g", 0, 0, 0.3302], ["Pt", "2h", 0.5, 0.5, 0.1539]], "relaxed_in": "r²SCAN", "starting_structure": "a calculated one from the Alexandria database"}, "ground_state": {"method": "r²SCAN", "program": "dft", "energy_above_hull_meV_per_atom": 64, "band_gap_eV": 0.0, "band_gap_with_spin_orbit_eV": 0.0, "magnetic_order": "ferromagnetic", "kind_of_order_is_decided_in_this_method": false}, "notes_on_the_results": {"notes": ["Neither spin has a gap at the Fermi level in HSE06.", "The remaining notes are on the crystal's structure and ground state.", "The magnetic order is undecided, since the lowest states are too close to rank with confidence."]}, "run_times": {"this_property": ["HSE06 single point with band energies (6 atoms, 200 k-points, bands at 10 k-points, spin-polarised): 37 s on 16 vCPUs (AMD EPYC).", "HSE06 single point (6 atoms, 200 k-points, spin-polarised): 13 s on 16 vCPUs (AMD EPYC).", "Together these used 13 vCPU-minutes."]}}